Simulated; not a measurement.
{"formula": "Ca2SnRuO6", "space_group": "P2_1/c", "property": "a calculation that gave no result", "of": {"calculation": "magnetocrystalline anisotropy", "settings": {"functional": "r2SCAN", "self-consistent": false}}, "method": {"name": "magnetocrystalline anisotropy, for the crystal as relaxed in r²SCAN", "program": "dft"}, "notes": ["The remaining notes are on the crystal's structure and ground state.", "The magnetic orders were compared without spin–orbit coupling, which is strong on Ru, and can change which is lowest.", "r²SCAN can choose the wrong magnetic order, or give one to a crystal that really has none."], "caution": "The crystal's structure or ground state is in some doubt; see the notes after the results.", "structure": {"cell": {"a": 5.424, "b": 5.639, "c": 9.441, "beta": 124.23}, "sites": [["Ca", "4e", 0.2655, 0.0562, 0.7504], ["Sn", "2a", 0, 0, 0], ["Ru", "2d", 0.5, 0, 0.5], ["O", "4e", 0.1494, 0.0385, 0.2521], ["O", "4e", 0.2583, 0.6965, 0.0499], ["O", "4e", 0.3586, 0.2035, 0.0559]], "relaxed_in": "r²SCAN", "starting_structure": "a calculated one from the Alexandria database"}, "ground_state": {"method": "r²SCAN", "program": "dft", "energy_above_hull_meV_per_atom": 39, "magnetic_order": "antiferromagnetic"}, "notes_on_the_results": {"notes": ["The anisotropy is not settled, since second variation couldn't be solved, and self-consistent runs alone aren't made for an order of so low a symmetry. The finest k-mesh has 64 points, with a smearing of 0.05 eV.", "The remaining notes are on the crystal's structure and ground state.", "Without a U, the gap in r²SCAN of a compound with moments on an open d shell can be several times too narrow."]}, "run_times": {"this_calculation": ["r²SCAN single point with force-theorem magnetic anisotropy, stopped by an error (20 atoms, 64 k-points, spin-polarised): 50 s on 16 vCPUs (AMD EPYC).", "r²SCAN single point (20 atoms, 64 k-points, spin-polarised): 32 s on 16 vCPUs (AMD EPYC).", "pymatgen, Ewald sums of magnetic dipoles: 1 s on 4 vCPUs (Intel Xeon).", "Together these used 22 vCPU-minutes."]}}